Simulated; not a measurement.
{"reaction": "Ru(EtCp)2 → Ru(EtCp) + EtCp", "what": "Loss of EtCp from bis(ethylcyclopentadienyl)ruthenium as a radical, in the gas", "ligands": {"EtCp": "ethylcyclopentadienyl"}, "about": "Each species is calculated as one uncharged molecule in vacuum, in its lowest form found, whatever its form in a real solid, liquid or vapour. Molecules are chosen to fill series, and some have never been made.", "series": ["Loss of EtCp from M(EtCp)2 as a radical, in the gas", "Loss of X from RuX2 as a radical, in the gas"], "method": {"program": "The DFT code, in Gaussian basis sets, with all electrons and scalar relativity (X2C).", "structures": "Shapes, conformers and spins were searched with the learned potential OrbMol-v2. The lowest few of each spin were then relaxed in PBE0-D3(BJ), which also gave the harmonic vibrations. That used x2c-TZVPPall on C and H, and the energies' basis on other atoms.", "energies": "Single points on those structures, each with a search for lower electronic states, in x2c-TZVPPall (quadruple zeta from K on) with added diffuse functions, and with no counterpoise correction. Open shells are unrestricted, and so is a singlet where that lowers it. Each species has the spin that is lowest in ωB97M-V, which is the main method. ωB97M(2) is a double hybrid. Its second-order term can fail badly for a partly filled d shell, above all in the first row.", "CCSD(T)": "On restricted Hartree–Fock orbitals, in x2c-TZVPPall, plus MP2's change on going to x2c-QZVPPall with added diffuse functions. Hf to Hg instead have cc-pwCVTZ-PP and cc-pwCVQZ-PP, with core potentials. The valence is correlated, with any shells just under it, and the rest is frozen. It isn't extrapolated to a complete basis.", "thermal_terms": "An ideal gas at 1 bar, of rigid rotors with PBE0-D3(BJ)'s unscaled harmonic vibrations. The entropy of modes under about 100 cm⁻¹ is damped by Grimme's formula. Only one conformer counts, so entropies and free energies of floppy molecules are rough. All the methods share these terms, and the spin–orbit shift.", "charges_and_bond_orders": "Intrinsic charges and spin populations come from the DFT code's own form of intrinsic atomic orbitals, and bond orders are Wiberg–Mayer indices in similar orbitals.", "spin_orbit_coupling": "Its shift is that of self-consistent two-component PBE0, in a triple-zeta basis with spin–orbit core potentials on heavy atoms. A light degenerate radical has its first-order lowering instead, and a free F, Cl or Br atom has its hydride's shift plus that lowering (an atom's from the DFT code's built-in PBE atom)."}, "check_against_measurements": "This reaction counts as unchecked, as the check had too few cases like it. On 30 measured transition metals' bond enthalpies (nearly all to F, Cl or methyl, and none of them to Zr or Hf), ωB97M-V is off by a mean of 18 kJ/mol (4.8%), and passes the marks that were set beforehand.", "check_of_the_search": "Of 139 random reactions that were searched again, with 2.5 times the effort and other random starts, 0 of 263 species and 2 of 32 saddles came out over 4 kJ/mol lower. The largest fall in a barrier was 41 kJ/mol (13%). The reaction enthalpies moved by a mean of 0.1 kJ/mol (0.04%). That leaves out 1 whose repeat hadn't ended.", "doubts": ["Some of these results are doubtful; see the notes after them."], "products_less_reactants": {"enthalpy_at_298_K_kJ_per_mol": {"ωB97M-V": 577.3, "PBE0-D3(BJ)": 571.1, "r²SCAN-D4": 566.2, "ωB97M(2)": 628.1, "CCSD(T)": 611.0}, "agreement": "The 5 values agree on its sign. They span 62 kJ/mol, or 11% of ωB97M-V's.", "its_parts_kJ_per_mol": {"ωB97M-V electronic energy": 596.4, "spin–orbit shift": -1.5, "PBE0-D3(BJ) zero-point energy": -22.2, "heating to 298 K": 4.6}, "PBE0-D3(BJ)_entropy_at_298_K_J_per_mol_K": 240, "ωB97M-V_Gibbs_energy_at_1_bar_kJ_per_mol": {"298 K": 506, "500 K": 456, "700 K": 407}, "D3(BJ)_dispersion's_part_of_PBE0's_value_kJ_per_mol": 26.8}, "the_broken_bond_in_PBE0-D3(BJ)": {"ligand": "EtCp", "binds": "by 5 of its 5 possible donor atoms", "distances_Å": {"Ru–C": [2.169, 2.17, 2.171, 2.172, 2.181]}, "sum_of_those_bonds'_orders": 1.71, "ligand's_intrinsic_charge_e": -0.29, "ligand's_Bader_charge_e": -0.3, "electronic_energy_to_part_the_unrelaxed_fragments_kJ_per_mol": 623, "their_relaxation_afterwards_kJ_per_mol": {"the rest": -11, "the ligand": -21}}, "ceilings_on_the_rate": {"method": "A rough ceiling, as no path was searched: the equilibrium constant, times the rate at which the two products would rejoin if every collision of hard spheres 5 Å across did so, and at most kT/h. A barrier to rejoining, a change of spin or the need to line up makes the real rate lower, perhaps by powers of ten. It's the forward rate alone, in the high-pressure limit, so a small molecule at a reactor's pressure can be far slower, and a surface far faster. The rates aren't checked against measurements, and an error of 10 kJ/mol changes one 8-fold at 300 °C. The methods share their entropies, whose error can be tenfold too, and isn't in the spread.", "200 °C": {"log10_of_the_rate_per_s": {"ωB97M-V": -41.4, "PBE0-D3(BJ)": -40.7, "r²SCAN-D4": -40.2, "ωB97M(2)": -47.0, "CCSD(T)": -45.1}, "spread_across_methods_in_powers_of_ten": 6.8, "in_ωB97M-V": {"set_by": "the products' parting", "ΔH_kJ_per_mol": 577, "log10_of_the_prefactor_of_exp(−ΔH/RT)_per_s": 22.3}}, "300 °C": {"log10_of_the_rate_per_s": {"ωB97M-V": -30.3, "PBE0-D3(BJ)": -29.7, "r²SCAN-D4": -29.3, "ωB97M(2)": -34.9, "CCSD(T)": -33.3}, "spread_across_methods_in_powers_of_ten": 5.6, "in_ωB97M-V": {"set_by": "the products' parting", "ΔH_kJ_per_mol": 577, "log10_of_the_prefactor_of_exp(−ΔH/RT)_per_s": 22.3}}, "400 °C": {"log10_of_the_rate_per_s": {"ωB97M-V": -22.5, "PBE0-D3(BJ)": -22.0, "r²SCAN-D4": -21.6, "ωB97M(2)": -26.4, "CCSD(T)": -25.1}, "spread_across_methods_in_powers_of_ten": 4.8, "in_ωB97M-V": {"set_by": "the products' parting", "ΔH_kJ_per_mol": 576, "log10_of_the_prefactor_of_exp(−ΔH/RT)_per_s": 22.3}}}, "species": [{"species": "Ru(EtCp)2", "name": "bis(ethylcyclopentadienyl)ruthenium", "formula": "C14H18Ru", "spin": "singlet", "spins_tried": ["singlet", "triplet", "quintet"], "starts_relaxed": {"by the learned potential": 54, "by DFT, until clearly higher": 5}, "in_PBE0-D3(BJ)": {"bonds_to_the_centre": [{"ligand": "EtCp", "count": 2, "binds": "by 5 of its 5 possible donor atoms", "distances_Å": {"Ru–C": [2.169, 2.17, 2.171, 2.172, 2.181]}, "sum_of_those_bonds'_orders": 1.71, "ligand's_intrinsic_charge_e": -0.29}], "angles_degrees": {"EtCp–Ru–EtCp": [180]}, "centre's_charge_e": {"intrinsic": 0.57, "Bader": 0.61}, "dipole_moment_D": 0.52, "highest_filled_level_eV": -5.86, "orbital_gap_eV": 5.69, "zero_point_energy_kJ_per_mol": 742.2, "entropy_at_298_K_J_per_mol_K": 488, "strongest_harmonic_infrared_bands_[cm⁻¹,km/mol]": [[428, 24], [825, 49], [3027, 69], [3053, 46], [3128, 109]], "atoms_Å": "Ru 0.000 0.000 0.000; C 2.101 -0.539 0.054; C 1.407 -1.304 1.040; C 1.690 -1.350 2.506; C 2.319 -0.083 3.059; C 0.441 -2.095 0.348; C 0.542 -1.825 -1.046; C 1.571 -0.860 -1.227; H 2.897 0.163 0.246; H 0.759 -1.564 3.038; H 2.354 -2.199 2.707; H 3.302 0.098 2.621; H 2.449 -0.151 4.140; H 1.694 0.785 2.840; H -0.244 -2.790 0.809; H -0.054 -2.273 -1.825; H 1.894 -0.444 -2.169; C -2.095 0.506 0.251; C -1.359 1.044 1.350; C -1.585 0.773 2.802; C -2.197 -0.586 3.094; C -0.418 1.969 0.807; C -0.575 2.004 -0.608; C -1.615 1.096 -0.952; H -2.886 -0.224 0.319; H -0.633 0.873 3.330; H -2.237 1.557 3.206; H -1.585 -1.383 2.670; H -3.197 -0.672 2.666; H -2.284 -0.751 4.169; H 0.287 2.553 1.379; H -0.008 2.612 -1.295; H -1.976 0.891 -1.947"}}, {"species": "Ru(EtCp)", "name": "(ethylcyclopentadienyl)ruthenium", "formula": "C7H9Ru", "spin": "doublet", "⟨S²⟩_in_ωB97M-V": 0.757, "spins_tried": ["doublet", "quartet", "sextet"], "electronic_energies_of_other_low_spins_over_this_one_kJ_per_mol": {"quartet": {"ωB97M-V": 28.9, "PBE0-D3(BJ)": 29.6, "r²SCAN-D4": 30.7, "ωB97M(2)": 55.7}}, "starts_relaxed": {"by the learned potential": 74, "by DFT, until clearly higher": 6}, "in_PBE0-D3(BJ)": {"bonds_to_the_centre": [{"ligand": "EtCp", "count": 1, "binds": "by 5 of its 5 possible donor atoms", "distances_Å": {"Ru–C": [2.088, 2.118, 2.119, 2.162, 2.163]}, "sum_of_those_bonds'_orders": 2.4, "ligand's_intrinsic_charge_e": -0.33}], "centre's_charge_e": {"intrinsic": 0.33, "Bader": 0.31}, "centre's_intrinsic_spin_population": 0.81, "dipole_moment_D": 1.39, "highest_filled_level_eV": -3.97, "orbital_gap_eV": 2.3, "zero_point_energy_kJ_per_mol": 363.1, "entropy_at_298_K_J_per_mol_K": 382, "strongest_harmonic_infrared_bands_[cm⁻¹,km/mol]": [[234, 68], [796, 44], [1035, 29], [3047, 52], [3127, 58]], "atoms_Å": "Ru 0.000 0.000 0.000; C -1.252 1.601 0.737; C -1.116 1.620 -0.699; C -2.244 1.571 -1.675; C -2.826 2.956 -1.947; C 0.262 1.885 -1.028; C 0.990 1.863 0.186; C 0.053 1.689 1.278; H -2.178 1.511 1.284; H -1.893 1.129 -2.611; H -3.028 0.913 -1.289; H -2.064 3.623 -2.354; H -3.203 3.406 -1.027; H -3.649 2.903 -2.662; H 0.658 2.043 -2.020; H 2.056 2.000 0.294; H 0.312 1.675 2.327"}}, {"species": "EtCp", "name": "ethylcyclopentadienyl radical", "formula": "C7H9", "smiles": "CCC1=CC=C[CH]1", "spin": "doublet", "⟨S²⟩_in_ωB97M-V": 0.765}], "notes_on_the_results": {"doubts": ["ωB97M-V's reaction energy is 34 kJ/mol below CCSD(T)'s 630 (both electronic), so the main value is unsure.", "The reaction energy by ωB97M(2) lies 51 kJ/mol outside the range of ωB97M-V, PBE0-D3(BJ) and r²SCAN-D4. Either side may be wrong, as where one determinant describes a species badly."]}, "run_times": ["search over shapes, conformers and spins, with the learned potential OrbMol-v2, 3 runs (16 to 33 atoms): 31 to 311 s each on 4 vCPUs (AMD EPYC).", "PBE0-D3(BJ) relaxations and vibrations, in the DFT code (33 atoms): 688 s on 16 vCPUs (AMD EPYC).", "single points in four functionals, with PBE0's charges and bond orders, in the DFT code (33 atoms): 312 s on 16 vCPUs (AMD EPYC).", "PBE0-D3(BJ) relaxations and vibrations, in the DFT code, 2 runs (16 to 17 atoms): 40 to 826 s each on 8 vCPUs (AMD EPYC).", "single points in four functionals, with PBE0's charges and bond orders, in the DFT code, 3 runs (16 to 17 atoms): 56 to 358 s each on 8 vCPUs (AMD EPYC).", "PBE0 single points without and with spin–orbit coupling, in the DFT code (33 atoms): 17 s on 16 vCPUs (AMD EPYC).", "CCSD(T) in a triple-zeta basis, and MP2 in a quadruple-zeta one, in the DFT code (33 atoms): 142 s on one H200.", "PBE0 single points without and with spin–orbit coupling, in the DFT code (17 atoms): 96 s on 8 vCPUs (AMD EPYC).", "CCSD(T) in a triple-zeta basis, and MP2 in a quadruple-zeta one, in the DFT code, in which at least one calculation stopped for want of memory (17 atoms): 970 s on 16 vCPUs (AMD EPYC).", "CCSD(T) in a triple-zeta basis, and MP2 in a quadruple-zeta one, in the DFT code (17 atoms): 2,034 s on 32 vCPUs (AMD EPYC).", "PBE0 single points without and with spin–orbit coupling, in the DFT code (16 atoms): 65 s on 4 vCPUs (AMD EPYC).", "CCSD(T) in a triple-zeta basis, and MP2 in a quadruple-zeta one, in the DFT code (16 atoms): 399 s on 16 vCPUs (AMD EPYC).", "PBE0-D3(BJ) single points of the two unrelaxed fragments, in the DFT code (17 atoms): 26 s on 8 vCPUs (AMD EPYC)."]}